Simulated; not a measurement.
{"formula": "Ti4CrTc5", "space_group": "P4/mmm", "property": "relaxed structure and formation energy", "method": {"name": "r²SCAN", "program": "dft", "known_error": "On magnetic metals in our tests, it missed measured formation enthalpies by 0.08 eV per atom and volumes by 2% on average. Its competing phases and elements may have used any of our builds. Put on one zero, their energies agreed within 0.13 meV per atom in nine of ten, but about one magnetic run in fifty ended in another state."}, "notes": ["A learned potential took the relaxation's first steps, and DFT finished it. No distortion of lower symmetry was looked for, except any that an order of spins or orbitals brings, so the crystal may be unstable against one.", "The hull is built from a list of measured and predicted phases of these elements, in the same method. Most of those were relaxed by a learned potential and then loosely by DFT, which in a few left the potential's cell as it was.", "In our tests the cohesive energies of 22 transition metals missed by 0.4 eV per atom on average, and a compound carries its elements' errors in proportion.", "The density takes Tc's mass number as 98.", "The states at the Fermi level are averaged over about 0.1 eV.", "A label such as Ti1 counts that element's sites, in the structure's order.", "Our list of phases has no other structure of this formula, so none was compared.", "r²SCAN puts the magnetic metals Cr, Fe and Co too low in energy beside many of their compounds, so one that has been made can seem unstable, most of all where that element is among its competing phases. In our tests, the formation energies of CoSb, Co₂P, Zr₂Co, HfCo₂, FeGe, FeSi and Cr₃Si lay about 0.1 to 0.2 eV per atom above measured ones, but those of Pt's alloys with Cr or Fe (CrPt₃, FePt, FePt₃ and Fe₃Pt) lay about as far below.", "Technetium has no stable isotope, so this crystal is radioactive."], "caution": "Some of these results are doubtful; see the notes after them.", "structure": {"cell": {"a": 3.057, "c": 15.388}, "sites": [["Ti", "2g", 0, 0, 0.198], ["Ti", "2g", 0, 0, 0.3987], ["Cr", "1a", 0, 0, 0], ["Tc", "1d", 0.5, 0.5, 0.5], ["Tc", "2h", 0.5, 0.5, 0.0927], ["Tc", "2h", 0.5, 0.5, 0.2962]], "relaxed_in": "r²SCAN", "before_relaxation": {"source": "a calculated one from the Open Quantum Materials Database", "space_group": "P4/mmm", "cell": {"a": 3.065, "c": 15.423}, "sites": [["Ti", "2g", 0, 0, 0.1977], ["Ti", "2g", 0, 0, 0.3986], ["Cr", "1a", 0, 0, 0], ["Tc", "1d", 0.5, 0.5, 0.5], ["Tc", "2h", 0.5, 0.5, 0.0932], ["Tc", "2h", 0.5, 0.5, 0.2963]]}}, "values": {"formation_energy_eV_per_atom": -0.413, "energy_above_hull_meV_per_atom": 52, "cohesive_energy_eV_per_atom": 5.77, "band_gap_eV": 0.0, "states_at_fermi_level_per_eV_per_atom": 0.76, "unenhanced_sommerfeld_coefficient_mJ_per_K2_per_mol_of_atoms": 1.79, "density_g_per_cm3": 8.46, "volume_Å3_per_atom": 14.38, "magnetic_order": "ferrimagnetic", "kind_of_order_is_decided_in_this_method": false, "net_moment_μB_per_formula_unit": 0.01, "dimensions_of_bonding": 3, "is_polar": false, "nearest_neighbours_Å": {"Cr–Tc": 2.59, "Ti–Tc": 2.64}, "neighbours": {"Ti1": "8 Tc (4 at 2.64 and 4 at 2.70 Å), 1 Cr at 3.05 Å and 5 Ti (4 at 3.06 and 1 at 3.09 Å)", "Ti2": "8 Tc (4 at 2.67 and 4 at 2.68 Å) and 6 Ti (4 at 3.06, 1 at 3.09 and 1 at 3.12 Å)", "Cr": "8 Tc at 2.59 Å, 2 Ti at 3.05 Å and 4 Cr at 3.06 Å", "Tc1": "8 Ti at 2.67 Å and 6 Tc (4 at 3.06 and 2 at 3.14 Å)", "Tc2": "4 Cr at 2.59 Å, 4 Ti at 2.70 Å and 6 Tc (1 at 2.85, 4 at 3.06 and 1 at 3.13 Å)", "Tc3": "8 Ti (4 at 2.64 and 4 at 2.68 Å) and 6 Tc (4 at 3.06, 1 at 3.13 and 1 at 3.14 Å)"}, "lowest_mixture_of_other_formulas": [{"formula": "Ti2Tc3", "space_group": "I4/mmm", "share_of_atoms": 0.5, "formation_energy_eV_per_atom": -0.505, "structure_is_by_analogy": true}, {"formula": "TiTc", "space_group": "Pm-3m", "share_of_atoms": 0.4, "formation_energy_eV_per_atom": -0.531, "structure_is_from": "the Materials Project"}, {"formula": "Cr", "share_of_atoms": 0.1}], "energy_above_that_mixture_meV_per_atom": 52}, "notes_on_the_results": {"notes": ["The formation energy is relative to ω-Ti (lower in r²SCAN than its usual form), antiferromagnetic bcc Cr and hcp Tc.", "The relaxed crystal is itself among the listed phases, one from OQMD.", "The magnetic order is undecided, since the lowest states are too close to rank with confidence. DFT often gives a metal weak moments that the real one lacks, so this one's may not be real."]}, "run_times": {"relaxation_and_ground_state": ["The learned potential PET-OMat, first guess at the structure, which DFT may not use (10 atoms): 10 s on 4 vCPUs (AMD EPYC).", "r²SCAN single point, 2 runs (10 atoms, spin-polarised): 52 s (64 k-points) and 80 s (256 k-points, light settings) on 4 vCPUs (Intel Xeon).", "r²SCAN single point, 5 runs (20 atoms, 128 k-points, spin-polarised, light settings): 56 s to 8.8 min each on 16 vCPUs (Intel Xeon), summing to 16 min.", "r²SCAN relaxation, 7 runs: from 7 s (10 atoms, 676 k-points, 4 steps) to 3.5 min (20 atoms, 338 k-points, spin-polarised, 4 steps) on 16 vCPUs, summing to 8.4 min.", "r²SCAN single point, 6 runs (10 atoms): from 12 s (256 k-points, light settings) to 53 s (256 k-points, spin-polarised, light settings) on 4 vCPUs (Intel Xeon), summing to 2.8 min.", "r²SCAN single point, 13 runs (spin-polarised): from 18 s (20 atoms, 128 k-points, light settings) to 2.2 min (20 atoms, 320 k-points) on 16 vCPUs (Intel Xeon), summing to 10 min.", "r²SCAN single point with band energies (10 atoms, 676 k-points, bands at 162 k-points, spin-polarised): 38 s on 16 vCPUs (Intel Xeon).", "Together these used 9.8 vCPU-hours."]}}